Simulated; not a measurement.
{"material": "amorphous La₀.₉Hf₀.₁O₁.₁₃N₀.₂₈ on 4H-SiC", "family": "amorphous insulators on GaN and silicon carbide", "design": {"channel": "4H-SiC", "host": "La", "guest": "Hf", "share": 0.1, "nitrogen": 0.2}, "what": "one periodic stack of amorphous La₀.₉Hf₀.₁O₁.₁₃N₀.₂₈ and 4H-SiC(0001), with two interfaces", "formula": "Hf4La33C120H24N13O50Si120", "method": "Quenched from the melt with the learned potential PET-MAD, and partly relaxed in r²SCAN with the channel's inner planes held. The barriers use this stack's line-up, HSE06 edges for the channel, and dielectric-dependent PBE0 edges for the vibrating glass. The channel is two mirrored halves, whose backs are capped with hydrogen and face each other across a gap.", "check_against_measurements": {"summary": "Barriers for holes were compared with 18 photoemission values from three groups, mostly of simple oxides on GaN. A change of insulator within one group's values was 0.63 eV off, against 1.03 eV for predicting no change, but among the metal oxides alone it was hardly better than predicting no change. Barriers for electrons failed the same check (1.6 eV off, no better than no change), and oxynitrides, the interface's own dipole and the other properties are unchecked.", "properties": {"barrier for holes": {"bar": "missed, with an error in a change of 0.63 eV, where 0.5 was allowed and predicting no change gives 1.03", "least_change_taken_as_resolved": "0.65 eV"}}, "failed": {"barrier for electrons": "an error in a change of 1.63 eV, against a bar of 0.50 and 1.60 for predicting no change"}}, "known_limit": "Against 12 measured cases on GaN and SiC, ten of this method's conduction edges were within about 0.8 eV, as often high as low. MgO's was about 3 eV too low, and that of an oxide of Al and Ti 1.5 eV too high. So a change in the barrier for electrons between insulators was no better than predicting none.", "caveats": ["By our own rule, a cell is partly crystallised if its cations' strongest Bragg peak is over half a perfect crystal's. Glassy ones have 0.15 to 0.4 of it, and some lie between.", "The hybrid's gaps of these glasses can miss those of real films by about 2 eV either way. Silica's is 9.9 eV against a measured 8.9 (Afanas'ev and Stesmans, 2000), and MgO's barriers on GaN are 2.3 eV for holes and 0.1 for electrons, against a measured 1.2 and 2.8 (Supardan and colleagues, 2019)."], "quench_ps": 13.8, "partly_crystallised": false, "strongest_bragg_peak_of_the_cations": 0.289, "barriers_ev": {"electrons": 0.341, "holes": 0.112}, "r2scan_gap_at_one_k_point_ev": 1.4, "largest_force_left_ev_angstrom": 0.14, "structure_from_learned_potential": {"lattice_angstrom": [[9.228, 5.328, 0.0], [-9.228, 5.328, 0.0], [0.0, 0.0, 47.616]], "sites_fractional": [["Si", 0.9964, 0.4995, 0.5761], ["Si", 0.1664, 0.8354, 0.57], ["Si", 0.9979, 0.9981, 0.5731], ["Si", 0.1666, 0.3336, 0.5768], ["Si", 0.3288, 0.6663, 0.5763], ["Si", 0.3314, 0.1639, 0.5756], ["Si", 0.5007, 0.5, 0.5784], ["Si", 0.6652, 0.8337, 0.5777], ["Si", 0.4946, 0.9952, 0.5758], ["Si", 0.6622, 0.3268, 0.5762], ["Si", 0.8341, 0.6678, 0.5779], ["Si", 0.8328, 0.1691, 0.5764], ["C", 0.1632, 0.6645, 0.5617], ["C", 0.3342, 0.0016, 0.561], ["C", 0.1659, 0.1663, 0.562], ["C", 0.3338, 0.5006, 0.5637], ["C", 0.498, 0.8307, 0.563], ["C", 0.4979, 0.3326, 0.5634], ["C", 0.6666, 0.6672, 0.564], ["C", 0.8306, 0.0002, 0.5629], ["C", 0.6636, 0.1625, 0.5625], ["C", 0.8297, 0.4985, 0.5633], ["C", 0.9966, 0.8312, 0.561], ["C", 0.0, 0.3347, 0.5628], ["Si", 0.166, 0.6659, 0.5222], ["Si", 0.3339, 0.0007, 0.5218], ["Si", 0.1669, 0.1673, 0.5226], ["Si", 0.3339, 0.5003, 0.5235], ["Si", 0.5002, 0.8326, 0.5232], ["Si", 0.4997, 0.3337, 0.5233], ["Si", 0.6664, 0.6665, 0.5237], ["Si", 0.8321, 1.0, 0.5229], ["Si", 0.6662, 0.1659, 0.5229], ["Si", 0.8323, 0.4997, 0.5233], ["Si", 0.9989, 0.8324, 0.5218], ["Si", 0.9999, 0.3337, 0.5231], ["C", 0.1667, 0.5, 0.5095], ["C", 0.3333, 0.8333, 0.5095], ["C", 0.1667, 1.0, 0.5095], ["C", 0.3333, 0.3333, 0.5095], ["C", 0.5, 0.6667, 0.5095], ["C", 0.5, 0.1667, 0.5095], ["C", 0.6667, 0.5, 0.5095], ["C", 0.8333, 0.8333, 0.5095], ["C", 0.6667, 1.0, 0.5095], ["C", 0.8333, 0.3333, 0.5095], ["C", 0.0, 0.6667, 0.5095], ["C", 0.0, 0.1667, 0.5095], ["Si", 0.1667, 0.5, 0.4698], ["Si", 0.3333, 0.8333, 0.4698], ["Si", 0.1667, 1.0, 0.4698], ["Si", 0.3333, 0.3333, 0.4698], ["Si", 0.5, 0.6667, 0.4698], ["Si", 0.5, 0.1667, 0.4698], ["Si", 0.6667, 0.5, 0.4698], ["Si", 0.8333, 0.8333, 0.4698], ["Si", 0.6667, 1.0, 0.4698], ["Si", 0.8333, 0.3333, 0.4698], ["Si", 0.0, 0.6667, 0.4698], ["Si", 0.0, 0.1667, 0.4698], ["C", 0.1667, 0.6667, 0.4565], ["C", 0.3333, 0.0, 0.4565], ["C", 0.1667, 0.1667, 0.4565], ["C", 0.3333, 0.5, 0.4565], ["C", 0.5, 0.8333, 0.4565], ["C", 0.5, 0.3333, 0.4565], ["C", 0.6667, 0.6667, 0.4565], ["C", 0.8333, 0.0, 0.4565], ["C", 0.6667, 0.1667, 0.4565], ["C", 0.8333, 0.5, 0.4565], ["C", 0.0, 0.8333, 0.4565], ["C", 0.0, 0.3333, 0.4565], ["Si", 0.1667, 0.6667, 0.4169], ["Si", 0.3333, 0.0, 0.4169], ["Si", 0.1667, 0.1667, 0.4169], ["Si", 0.3333, 0.5, 0.4169], ["Si", 0.5, 0.8333, 0.4169], ["Si", 0.5, 0.3333, 0.4169], ["Si", 0.6667, 0.6667, 0.4169], ["Si", 0.8333, 0.0, 0.4169], ["Si", 0.6667, 0.1667, 0.4169], ["Si", 0.8333, 0.5, 0.4169], ["Si", 0.0, 0.8333, 0.4169], ["Si", 0.0, 0.3333, 0.4169], ["C", 1.0, 0.5, 0.4038], ["C", 0.1667, 0.8333, 0.4038], ["C", 0.0, 0.0, 0.4038], ["C", 0.1667, 0.3333, 0.4038], ["C", 0.3333, 0.6667, 0.4038], ["C", 0.3333, 0.1667, 0.4038], ["C", 0.5, 0.5, 0.4038], ["C", 0.6667, 0.8333, 0.4038], ["C", 0.5, 1.0, 0.4038], ["C", 0.6667, 0.3333, 0.4038], ["C", 0.8333, 0.6667, 0.4038], ["C", 0.8333, 0.1667, 0.4038], ["Si", 1.0, 0.5, 0.364], ["Si", 0.1667, 0.8333, 0.364], ["Si", 0.0, 0.0, 0.364], ["Si", 0.1667, 0.3333, 0.364], ["Si", 0.3333, 0.6667, 0.364], ["Si", 0.3333, 0.1667, 0.364], ["Si", 0.5, 0.5, 0.364], ["Si", 0.6667, 0.8333, 0.364], ["Si", 0.5, 1.0, 0.364], ["Si", 0.6667, 0.3333, 0.364], ["Si", 0.8333, 0.6667, 0.364], ["Si", 0.8333, 0.1667, 0.364], ["C", 0.1667, 0.6667, 0.3508], ["C", 0.3333, 0.0, 0.3508], ["C", 0.1667, 0.1667, 0.3508], ["C", 0.3333, 0.5, 0.3508], ["C", 0.5, 0.8333, 0.3508], ["C", 0.5, 0.3333, 0.3508], ["C", 0.6667, 0.6667, 0.3508], ["C", 0.8333, 0.0, 0.3508], ["C", 0.6667, 0.1667, 0.3508], ["C", 0.8333, 0.5, 0.3508], ["C", 0.0, 0.8333, 0.3508], ["C", 0.0, 0.3333, 0.3508], ["H", 0.1667, 0.6667, 0.3283], ["H", 0.3333, 0.0, 0.3283], ["H", 0.1667, 0.1667, 0.3283], ["H", 0.3333, 0.5, 0.3283], ["H", 0.5, 0.8333, 0.3283], ["H", 0.5, 0.3333, 0.3283], ["H", 0.6667, 0.6667, 0.3283], ["H", 0.8333, 0.0, 0.3283], ["H", 0.6667, 0.1667, 0.3283], ["H", 0.8333, 0.5, 0.3283], ["H", 0.0, 0.8333, 0.3283], ["H", 0.0, 0.3333, 0.3283], ["Si", 0.9819, 0.4723, 0.0001], ["Si", 0.1683, 0.829, 0.9985], ["Si", 0.0062, 0.0105, 0.995], ["Si", 0.1718, 0.3381, 0.0001], ["Si", 0.3333, 0.6646, 0.9986], ["Si", 0.3406, 0.1641, 0.9998], ["Si", 0.5014, 0.5026, 0.9987], ["Si", 0.67, 0.8495, 0.9945], ["Si", 0.5009, 0.0017, 0.0064], ["Si", 0.6674, 0.3371, 0.0052], ["Si", 0.8322, 0.6673, 0.9954], ["Si", 0.8448, 0.196, 0.0016], ["C", 0.1599, 0.6569, 0.0109], ["C", 0.3313, 0.9965, 0.0145], ["C", 0.1738, 0.1696, 0.0118], ["C", 0.3379, 0.5034, 0.0132], ["C", 0.5002, 0.8333, 0.0129], ["C", 0.4998, 0.3358, 0.0139], ["C", 0.6689, 0.6747, 0.0104], ["C", 0.8372, 0.0131, 0.01], ["C", 0.667, 0.1699, 0.0148], ["C", 0.8342, 0.5036, 0.0138], ["C", 0.0014, 0.8362, 0.0102], ["C", 0.0123, 0.3359, 0.0174], ["Si", 0.1644, 0.6637, 0.0518], ["Si", 0.3318, 0.9989, 0.0537], ["Si", 0.1671, 0.1666, 0.0519], ["Si", 0.3341, 0.5008, 0.0526], ["Si", 0.5003, 0.8323, 0.0528], ["Si", 0.4998, 0.3344, 0.0534], ["Si", 0.6677, 0.6693, 0.0511], ["Si", 0.8346, 0.0022, 0.0512], ["Si", 0.6668, 0.1667, 0.0545], ["Si", 0.834, 0.502, 0.0532], ["Si", 0.9997, 0.834, 0.051], ["Si", 0.0026, 0.3338, 0.0548], ["C", 0.1667, 0.5, 0.066], ["C", 0.3333, 0.8333, 0.066], ["C", 0.1667, 1.0, 0.066], ["C", 0.3333, 0.3333, 0.066], ["C", 0.5, 0.6667, 0.066], ["C", 0.5, 0.1667, 0.066], ["C", 0.6667, 0.5, 0.066], ["C", 0.8333, 0.8333, 0.066], ["C", 0.6667, 1.0, 0.066], ["C", 0.8333, 0.3333, 0.066], ["C", 0.0, 0.6667, 0.066], ["C", 0.0, 0.1667, 0.066], ["Si", 0.1667, 0.5, 0.1058], ["Si", 0.3333, 0.8333, 0.1058], ["Si", 0.1667, 1.0, 0.1058], ["Si", 0.3333, 0.3333, 0.1058], ["Si", 0.5, 0.6667, 0.1058], ["Si", 0.5, 0.1667, 0.1058], ["Si", 0.6667, 0.5, 0.1058], ["Si", 0.8333, 0.8333, 0.1058], ["Si", 0.6667, 1.0, 0.1058], ["Si", 0.8333, 0.3333, 0.1058], ["Si", 0.0, 0.6667, 0.1058], ["Si", 0.0, 0.1667, 0.1058], ["C", 0.1667, 0.6667, 0.119], ["C", 0.3333, 0.0, 0.119], ["C", 0.1667, 0.1667, 0.119], ["C", 0.3333, 0.5, 0.119], ["C", 0.5, 0.8333, 0.119], ["C", 0.5, 0.3333, 0.119], ["C", 0.6667, 0.6667, 0.119], ["C", 0.8333, 0.0, 0.119], ["C", 0.6667, 0.1667, 0.119], ["C", 0.8333, 0.5, 0.119], ["C", 0.0, 0.8333, 0.119], ["C", 0.0, 0.3333, 0.119], ["Si", 0.1667, 0.6667, 0.1586], ["Si", 0.3333, 0.0, 0.1586], ["Si", 0.1667, 0.1667, 0.1586], ["Si", 0.3333, 0.5, 0.1586], ["Si", 0.5, 0.8333, 0.1586], ["Si", 0.5, 0.3333, 0.1586], ["Si", 0.6667, 0.6667, 0.1586], ["Si", 0.8333, 0.0, 0.1586], ["Si", 0.6667, 0.1667, 0.1586], ["Si", 0.8333, 0.5, 0.1586], ["Si", 0.0, 0.8333, 0.1586], ["Si", 0.0, 0.3333, 0.1586], ["C", 1.0, 0.5, 0.1717], ["C", 0.1667, 0.8333, 0.1717], ["C", 0.0, 0.0, 0.1717], ["C", 0.1667, 0.3333, 0.1717], ["C", 0.3333, 0.6667, 0.1717], ["C", 0.3333, 0.1667, 0.1717], ["C", 0.5, 0.5, 0.1717], ["C", 0.6667, 0.8333, 0.1717], ["C", 0.5, 1.0, 0.1717], ["C", 0.6667, 0.3333, 0.1717], ["C", 0.8333, 0.6667, 0.1717], ["C", 0.8333, 0.1667, 0.1717], ["Si", 1.0, 0.5, 0.2115], ["Si", 0.1667, 0.8333, 0.2115], ["Si", 0.0, 0.0, 0.2115], ["Si", 0.1667, 0.3333, 0.2115], ["Si", 0.3333, 0.6667, 0.2115], ["Si", 0.3333, 0.1667, 0.2115], ["Si", 0.5, 0.5, 0.2115], ["Si", 0.6667, 0.8333, 0.2115], ["Si", 0.5, 1.0, 0.2115], ["Si", 0.6667, 0.3333, 0.2115], ["Si", 0.8333, 0.6667, 0.2115], ["Si", 0.8333, 0.1667, 0.2115], ["C", 0.1667, 0.6667, 0.2248], ["C", 0.3333, 0.0, 0.2248], ["C", 0.1667, 0.1667, 0.2248], ["C", 0.3333, 0.5, 0.2248], ["C", 0.5, 0.8333, 0.2248], ["C", 0.5, 0.3333, 0.2248], ["C", 0.6667, 0.6667, 0.2248], ["C", 0.8333, 0.0, 0.2248], ["C", 0.6667, 0.1667, 0.2248], ["C", 0.8333, 0.5, 0.2248], ["C", 0.0, 0.8333, 0.2248], ["C", 0.0, 0.3333, 0.2248], ["H", 0.1667, 0.6667, 0.2472], ["H", 0.3333, 0.0, 0.2472], ["H", 0.1667, 0.1667, 0.2472], ["H", 0.3333, 0.5, 0.2472], ["H", 0.5, 0.8333, 0.2472], ["H", 0.5, 0.3333, 0.2472], ["H", 0.6667, 0.6667, 0.2472], ["H", 0.8333, 0.0, 0.2472], ["H", 0.6667, 0.1667, 0.2472], ["H", 0.8333, 0.5, 0.2472], ["H", 0.0, 0.8333, 0.2472], ["H", 0.0, 0.3333, 0.2472], ["La", 0.4519, 0.6591, 0.645], ["O", 0.0885, 0.0698, 0.7766], ["La", 0.6076, 0.4532, 0.7599], ["N", 0.3857, 0.6189, 0.9015], ["O", 0.6508, 0.1466, 0.9321], ["O", 0.1947, 0.5277, 0.7758], ["La", 0.1853, 0.3146, 0.8001], ["O", 0.141, 0.7009, 0.8966], ["N", 0.8534, 0.6843, 0.6138], ["O", 0.9375, 0.0758, 0.6536], ["La", 0.6972, 0.4849, 0.6415], ["La", 0.3732, 0.4288, 0.8686], ["O", 0.3922, 0.5315, 0.6936], ["N", 0.6592, 0.8754, 0.9591], ["Hf", 0.9699, 0.3082, 0.8748], ["La", 0.1174, 0.7556, 0.6319], ["O", 0.8091, 0.3451, 0.6657], ["O", 0.4811, 0.2923, 0.849], ["N", 0.0083, 0.8492, 0.6639], ["La", 0.8697, 0.1336, 0.9381], ["N", 0.8755, 0.9059, 0.8243], ["La", 0.494, 0.1745, 0.8101], ["N", 0.824, 0.6436, 0.9601], ["La", 0.353, 0.9081, 0.6988], ["O", 0.6696, 0.8407, 0.6124], ["O", 0.5106, 0.1476, 0.679], ["Hf", 0.2688, 0.1027, 0.7528], ["O", 0.2001, 0.8358, 0.9649], ["O", 0.3032, 0.9687, 0.7829], ["N", 0.8786, 0.3279, 0.9732], ["La", 0.8591, 0.0329, 0.7612], ["O", 0.3852, 0.2882, 0.7854], ["O", 0.4357, 0.6182, 0.8348], ["O", 0.4254, 0.9629, 0.8977], ["N", 0.166, 0.325, 0.6126], ["O", 0.2316, 0.2558, 0.7294], ["N", 0.1683, 0.9429, 0.7232], ["La", 0.6501, 0.7077, 0.8088], ["O", 0.5461, 0.6393, 0.7624], ["O", 0.0008, 0.5111, 0.6108], ["La", 0.0318, 0.8402, 0.7998], ["O", 0.685, 0.4969, 0.7115], ["O", 0.3112, 0.6709, 0.6102], ["O", 0.0789, 0.6933, 0.8305], ["O", 0.8415, 0.8565, 0.7242], ["O", 0.5413, 0.8711, 0.6755], ["La", 0.5987, 0.6648, 0.9315], ["O", 0.3762, 0.7532, 0.7326], ["O", 0.6347, 0.9167, 0.789], ["N", 0.1255, 0.289, 0.8491], ["O", 0.4728, 0.9827, 0.6096], ["La", 0.7584, 0.2984, 0.713], ["La", 0.4246, 0.3156, 0.6964], ["La", 0.3818, 0.7754, 0.7794], ["La", 0.0299, 0.8434, 0.9336], ["O", 0.697, 0.3145, 0.7814], ["O", 0.1625, 0.3509, 0.9663], ["Hf", 0.1599, 0.1549, 0.6302], ["La", 0.1919, 0.4917, 0.7269], ["La", 0.998, 0.0066, 0.8698], ["La", 0.2709, 0.2447, 0.9353], ["O", 0.5108, 0.5041, 0.613], ["La", 0.4509, 0.9267, 0.9432], ["La", 0.1622, 0.5332, 0.9293], ["La", 0.3472, 0.7726, 0.868], ["O", 0.6821, 0.6945, 0.6625], ["O", 0.5253, 0.3705, 0.9091], ["O", 0.0007, 0.9852, 0.6074], ["O", 0.3731, 0.1567, 0.9667], ["La", 0.5792, 0.1937, 0.8823], ["O", 0.9803, 0.5049, 0.7238], ["N", 0.8968, 0.4145, 0.9039], ["O", 0.9336, 0.2274, 0.7911], ["O", 0.2253, 0.2225, 0.6685], ["O", 0.5298, 0.0182, 0.8418], ["O", 0.8686, 0.771, 0.8937], ["La", 0.6301, 0.0862, 0.6439], ["O", 0.3172, 0.144, 0.6099], ["N", 0.8438, 0.3362, 0.8435], ["O", 0.4744, 0.2105, 0.7357], ["La", 0.0016, 0.3482, 0.6429], ["O", 0.8337, 0.1823, 0.6105], ["La", 0.9585, 0.7153, 0.7071], ["La", 0.5925, 0.7321, 0.7123], ["La", 0.7661, 0.0797, 0.8281], ["O", 0.8361, 0.0958, 0.8811], ["O", 0.1648, 0.054, 0.9034], ["La", 0.926, 0.451, 0.7998], ["O", 0.8149, 0.6269, 0.7898], ["O", 0.1937, 0.6997, 0.6724], ["O", 0.4895, 0.4814, 0.9648], ["O", 0.6542, 0.3124, 0.6102], ["O", 0.3442, 0.673, 0.9646], ["O", 0.096, 0.3042, 0.9101], ["Hf", 0.8495, 0.8512, 0.6396], ["La", 0.9283, 0.6013, 0.872], ["N", 0.0172, 0.031, 0.9596], ["La", 0.0305, 0.0651, 0.6988], ["La", 0.7222, 0.3965, 0.9404], ["O", 0.8878, 0.1725, 0.7215]]}, "structure_after_r2scan": {"lattice_angstrom": [[9.228, 5.328, 0.0], [-9.228, 5.328, 0.0], [0.0, 0.0, 47.616]], "sites_fractional": [["Si", 0.9939, 0.4988, 0.5757], ["Si", 0.166, 0.8342, 0.565], ["Si", 0.9976, 0.9978, 0.5731], ["Si", 0.1668, 0.3353, 0.5774], ["Si", 0.3315, 0.6669, 0.576], ["Si", 0.3285, 0.1626, 0.5758], ["Si", 0.5015, 0.4987, 0.5778], ["Si", 0.666, 0.8333, 0.5775], ["Si", 0.4965, 0.9951, 0.5761], ["Si", 0.6611, 0.3253, 0.576], ["Si", 0.8321, 0.6648, 0.5773], ["Si", 0.8343, 0.1702, 0.5769], ["C", 0.1635, 0.6646, 0.5618], ["C", 0.3341, 0.0006, 0.5612], ["C", 0.1647, 0.1667, 0.5621], ["C", 0.3343, 0.5005, 0.5636], ["C", 0.4991, 0.8312, 0.5629], ["C", 0.4963, 0.3301, 0.5633], ["C", 0.6666, 0.6668, 0.5635], ["C", 0.8312, 0.0003, 0.5629], ["C", 0.6641, 0.1621, 0.5626], ["C", 0.8282, 0.4968, 0.5628], ["C", 0.9968, 0.8305, 0.5609], ["C", 0.0007, 0.3359, 0.5629], ["Si", 0.166, 0.6651, 0.5216], ["Si", 0.3348, 0.0014, 0.5214], ["Si", 0.1666, 0.168, 0.5228], ["Si", 0.3343, 0.5001, 0.5236], ["Si", 0.501, 0.8328, 0.5232], ["Si", 0.4991, 0.3333, 0.5234], ["Si", 0.6661, 0.6661, 0.5237], ["Si", 0.8322, 0.0004, 0.5231], ["Si", 0.6666, 0.1655, 0.5232], ["Si", 0.8314, 0.4987, 0.5232], ["Si", 0.9982, 0.8322, 0.5212], ["Si", 0.9997, 0.3334, 0.5233], ["C", 0.1667, 0.5, 0.5095], ["C", 0.3333, 0.8333, 0.5095], ["C", 0.1667, 1.0, 0.5095], ["C", 0.3333, 0.3333, 0.5095], ["C", 0.5, 0.6667, 0.5095], ["C", 0.5, 0.1667, 0.5095], ["C", 0.6667, 0.5, 0.5095], ["C", 0.8333, 0.8333, 0.5095], ["C", 0.6667, 1.0, 0.5095], ["C", 0.8333, 0.3333, 0.5095], ["C", 0.0, 0.6667, 0.5095], ["C", 0.0, 0.1667, 0.5095], ["Si", 0.1667, 0.5, 0.4698], ["Si", 0.3333, 0.8333, 0.4698], ["Si", 0.1667, 1.0, 0.4698], ["Si", 0.3333, 0.3333, 0.4698], ["Si", 0.5, 0.6667, 0.4698], ["Si", 0.5, 0.1667, 0.4698], ["Si", 0.6667, 0.5, 0.4698], ["Si", 0.8333, 0.8333, 0.4698], ["Si", 0.6667, 1.0, 0.4698], ["Si", 0.8333, 0.3333, 0.4698], ["Si", 0.0, 0.6667, 0.4698], ["Si", 0.0, 0.1667, 0.4698], ["C", 0.1667, 0.6667, 0.4565], ["C", 0.3333, 0.0, 0.4565], ["C", 0.1667, 0.1667, 0.4565], ["C", 0.3333, 0.5, 0.4565], ["C", 0.5, 0.8333, 0.4565], ["C", 0.5, 0.3333, 0.4565], ["C", 0.6667, 0.6667, 0.4565], ["C", 0.8333, 0.0, 0.4565], ["C", 0.6667, 0.1667, 0.4565], ["C", 0.8333, 0.5, 0.4565], ["C", 0.0, 0.8333, 0.4565], ["C", 0.0, 0.3333, 0.4565], ["Si", 0.1667, 0.6667, 0.4169], ["Si", 0.3333, 0.0, 0.4169], ["Si", 0.1667, 0.1667, 0.4169], ["Si", 0.3333, 0.5, 0.4169], ["Si", 0.5, 0.8333, 0.4169], ["Si", 0.5, 0.3333, 0.4169], ["Si", 0.6667, 0.6667, 0.4169], ["Si", 0.8333, 0.0, 0.4169], ["Si", 0.6667, 0.1667, 0.4169], ["Si", 0.8333, 0.5, 0.4169], ["Si", 0.0, 0.8333, 0.4169], ["Si", 0.0, 0.3333, 0.4169], ["C", 1.0, 0.5, 0.4038], ["C", 0.1667, 0.8333, 0.4038], ["C", 0.0, 0.0, 0.4038], ["C", 0.1667, 0.3333, 0.4038], ["C", 0.3333, 0.6667, 0.4038], ["C", 0.3333, 0.1667, 0.4038], ["C", 0.5, 0.5, 0.4038], ["C", 0.6667, 0.8333, 0.4038], ["C", 0.5, 1.0, 0.4038], ["C", 0.6667, 0.3333, 0.4038], ["C", 0.8333, 0.6667, 0.4038], ["C", 0.8333, 0.1667, 0.4038], ["Si", 1.0, 0.5, 0.364], ["Si", 0.1667, 0.8333, 0.364], ["Si", 0.0, 0.0, 0.364], ["Si", 0.1667, 0.3333, 0.364], ["Si", 0.3333, 0.6667, 0.364], ["Si", 0.3333, 0.1667, 0.364], ["Si", 0.5, 0.5, 0.364], ["Si", 0.6667, 0.8333, 0.364], ["Si", 0.5, 1.0, 0.364], ["Si", 0.6667, 0.3333, 0.364], ["Si", 0.8333, 0.6667, 0.364], ["Si", 0.8333, 0.1667, 0.364], ["C", 0.1667, 0.6667, 0.3508], ["C", 0.3333, 0.0, 0.3508], ["C", 0.1667, 0.1667, 0.3508], ["C", 0.3333, 0.5, 0.3508], ["C", 0.5, 0.8333, 0.3508], ["C", 0.5, 0.3333, 0.3508], ["C", 0.6667, 0.6667, 0.3508], ["C", 0.8333, 0.0, 0.3508], ["C", 0.6667, 0.1667, 0.3508], ["C", 0.8333, 0.5, 0.3508], ["C", 0.0, 0.8333, 0.3508], ["C", 0.0, 0.3333, 0.3508], ["H", 0.1667, 0.6667, 0.3283], ["H", 0.3333, 0.0, 0.3283], ["H", 0.1667, 0.1667, 0.3283], ["H", 0.3333, 0.5, 0.3283], ["H", 0.5, 0.8333, 0.3283], ["H", 0.5, 0.3333, 0.3283], ["H", 0.6667, 0.6667, 0.3283], ["H", 0.8333, 0.0, 0.3283], ["H", 0.6667, 0.1667, 0.3283], ["H", 0.8333, 0.5, 0.3283], ["H", 0.0, 0.8333, 0.3283], ["H", 0.0, 0.3333, 0.3283], ["Si", 0.9791, 0.4789, 0.0024], ["Si", 0.1657, 0.8267, 0.9987], ["Si", 0.0054, 0.0087, 0.995], ["Si", 0.1667, 0.3367, 0.0001], ["Si", 0.3306, 0.6608, 0.9981], ["Si", 0.3451, 0.1651, 0.999], ["Si", 0.4991, 0.4975, 0.9983], ["Si", 0.6683, 0.8469, 0.9941], ["Si", 0.4969, 0.9959, 0.0101], ["Si", 0.6879, 0.3363, 0.0031], ["Si", 0.8295, 0.6625, 0.9963], ["Si", 0.8363, 0.1876, 0.0032], ["C", 0.16, 0.6567, 0.0112], ["C", 0.3296, 0.9947, 0.0143], ["C", 0.175, 0.1699, 0.0111], ["C", 0.3353, 0.5001, 0.0129], ["C", 0.4979, 0.8295, 0.0125], ["C", 0.5098, 0.3344, 0.0119], ["C", 0.666, 0.6723, 0.0098], ["C", 0.8362, 0.0094, 0.01], ["C", 0.6614, 0.1614, 0.0163], ["C", 0.8346, 0.5081, 0.016], ["C", 1.0, 0.835, 0.0101], ["C", 0.0067, 0.3341, 0.0168], ["Si", 0.1637, 0.6632, 0.0519], ["Si", 0.3311, 0.9989, 0.054], ["Si", 0.1682, 0.1672, 0.0515], ["Si", 0.3334, 0.5, 0.0523], ["Si", 0.4998, 0.831, 0.0532], ["Si", 0.5025, 0.3347, 0.0523], ["Si", 0.6671, 0.6686, 0.0507], ["Si", 0.8345, 0.0016, 0.0513], ["Si", 0.6662, 0.1663, 0.0553], ["Si", 0.8335, 0.5028, 0.0541], ["Si", 0.9992, 0.8334, 0.0509], ["Si", 0.0021, 0.3334, 0.0546], ["C", 0.1667, 0.5, 0.066], ["C", 0.3333, 0.8333, 0.066], ["C", 0.1667, 1.0, 0.066], ["C", 0.3333, 0.3333, 0.066], ["C", 0.5, 0.6667, 0.066], ["C", 0.5, 0.1667, 0.066], ["C", 0.6667, 0.5, 0.066], ["C", 0.8333, 0.8333, 0.066], ["C", 0.6667, 1.0, 0.066], ["C", 0.8333, 0.3333, 0.066], ["C", 0.0, 0.6667, 0.066], ["C", 0.0, 0.1667, 0.066], ["Si", 0.1667, 0.5, 0.1058], ["Si", 0.3333, 0.8333, 0.1058], ["Si", 0.1667, 1.0, 0.1058], ["Si", 0.3333, 0.3333, 0.1058], ["Si", 0.5, 0.6667, 0.1058], ["Si", 0.5, 0.1667, 0.1058], ["Si", 0.6667, 0.5, 0.1058], ["Si", 0.8333, 0.8333, 0.1058], ["Si", 0.6667, 1.0, 0.1058], ["Si", 0.8333, 0.3333, 0.1058], ["Si", 0.0, 0.6667, 0.1058], ["Si", 0.0, 0.1667, 0.1058], ["C", 0.1667, 0.6667, 0.119], ["C", 0.3333, 0.0, 0.119], ["C", 0.1667, 0.1667, 0.119], ["C", 0.3333, 0.5, 0.119], ["C", 0.5, 0.8333, 0.119], ["C", 0.5, 0.3333, 0.119], ["C", 0.6667, 0.6667, 0.119], ["C", 0.8333, 0.0, 0.119], ["C", 0.6667, 0.1667, 0.119], ["C", 0.8333, 0.5, 0.119], ["C", 0.0, 0.8333, 0.119], ["C", 0.0, 0.3333, 0.119], ["Si", 0.1667, 0.6667, 0.1586], ["Si", 0.3333, 0.0, 0.1586], ["Si", 0.1667, 0.1667, 0.1586], ["Si", 0.3333, 0.5, 0.1586], ["Si", 0.5, 0.8333, 0.1586], ["Si", 0.5, 0.3333, 0.1586], ["Si", 0.6667, 0.6667, 0.1586], ["Si", 0.8333, 0.0, 0.1586], ["Si", 0.6667, 0.1667, 0.1586], ["Si", 0.8333, 0.5, 0.1586], ["Si", 0.0, 0.8333, 0.1586], ["Si", 0.0, 0.3333, 0.1586], ["C", 1.0, 0.5, 0.1717], ["C", 0.1667, 0.8333, 0.1717], ["C", 0.0, 0.0, 0.1717], ["C", 0.1667, 0.3333, 0.1717], ["C", 0.3333, 0.6667, 0.1717], ["C", 0.3333, 0.1667, 0.1717], ["C", 0.5, 0.5, 0.1717], ["C", 0.6667, 0.8333, 0.1717], ["C", 0.5, 1.0, 0.1717], ["C", 0.6667, 0.3333, 0.1717], ["C", 0.8333, 0.6667, 0.1717], ["C", 0.8333, 0.1667, 0.1717], ["Si", 1.0, 0.5, 0.2115], ["Si", 0.1667, 0.8333, 0.2115], ["Si", 0.0, 0.0, 0.2115], ["Si", 0.1667, 0.3333, 0.2115], ["Si", 0.3333, 0.6667, 0.2115], ["Si", 0.3333, 0.1667, 0.2115], ["Si", 0.5, 0.5, 0.2115], ["Si", 0.6667, 0.8333, 0.2115], ["Si", 0.5, 1.0, 0.2115], ["Si", 0.6667, 0.3333, 0.2115], ["Si", 0.8333, 0.6667, 0.2115], ["Si", 0.8333, 0.1667, 0.2115], ["C", 0.1667, 0.6667, 0.2248], ["C", 0.3333, 0.0, 0.2248], ["C", 0.1667, 0.1667, 0.2248], ["C", 0.3333, 0.5, 0.2248], ["C", 0.5, 0.8333, 0.2248], ["C", 0.5, 0.3333, 0.2248], ["C", 0.6667, 0.6667, 0.2248], ["C", 0.8333, 0.0, 0.2248], ["C", 0.6667, 0.1667, 0.2248], ["C", 0.8333, 0.5, 0.2248], ["C", 0.0, 0.8333, 0.2248], ["C", 0.0, 0.3333, 0.2248], ["H", 0.1667, 0.6667, 0.2472], ["H", 0.3333, 0.0, 0.2472], ["H", 0.1667, 0.1667, 0.2472], ["H", 0.3333, 0.5, 0.2472], ["H", 0.5, 0.8333, 0.2472], ["H", 0.5, 0.3333, 0.2472], ["H", 0.6667, 0.6667, 0.2472], ["H", 0.8333, 0.0, 0.2472], ["H", 0.6667, 0.1667, 0.2472], ["H", 0.8333, 0.5, 0.2472], ["H", 0.0, 0.8333, 0.2472], ["H", 0.0, 0.3333, 0.2472], ["La", 0.4468, 0.6396, 0.6439], ["O", 0.0981, 0.0483, 0.7759], ["La", 0.6097, 0.4318, 0.7596], ["N", 0.3704, 0.5816, 0.9001], ["O", 0.6427, 0.1475, 0.9316], ["O", 0.1971, 0.497, 0.7749], ["La", 0.1966, 0.2921, 0.8007], ["O", 0.1513, 0.6914, 0.8945], ["N", 0.8543, 0.6826, 0.6128], ["O", 0.9419, 0.0638, 0.6536], ["La", 0.7085, 0.4824, 0.6413], ["La", 0.386, 0.3999, 0.8686], ["O", 0.3838, 0.5062, 0.6914], ["N", 0.6555, 0.8799, 0.9591], ["Hf", 0.9754, 0.2916, 0.8741], ["La", 0.1309, 0.7699, 0.6303], ["O", 0.8107, 0.3298, 0.666], ["O", 0.4814, 0.2434, 0.8501], ["N", 0.0058, 0.8317, 0.6631], ["La", 0.8554, 0.1193, 0.9377], ["N", 0.8913, 0.8753, 0.8262], ["La", 0.5079, 0.1462, 0.8085], ["N", 0.82, 0.6265, 0.9613], ["La", 0.3538, 0.8836, 0.6972], ["O", 0.6702, 0.8388, 0.6123], ["O", 0.5094, 0.1179, 0.6785], ["Hf", 0.2782, 0.0783, 0.7522], ["O", 0.1953, 0.8316, 0.9651], ["O", 0.3137, 0.9473, 0.7819], ["N", 0.8338, 0.3292, 0.9786], ["La", 0.8761, 0.0184, 0.7597], ["O", 0.3963, 0.2636, 0.7854], ["O", 0.4477, 0.5867, 0.8342], ["O", 0.4585, 0.9256, 0.8972], ["N", 0.1676, 0.3307, 0.6134], ["O", 0.2435, 0.2351, 0.729], ["N", 0.1717, 0.9218, 0.7221], ["La", 0.6642, 0.6877, 0.8085], ["O", 0.5398, 0.613, 0.762], ["O", 0.0001, 0.5188, 0.6101], ["La", 0.0449, 0.8173, 0.7999], ["O", 0.6865, 0.4804, 0.7107], ["O", 0.3121, 0.6712, 0.6097], ["O", 0.0845, 0.6598, 0.8289], ["O", 0.84, 0.8436, 0.7225], ["O", 0.5368, 0.8493, 0.6739], ["La", 0.5731, 0.6473, 0.9303], ["O", 0.385, 0.7364, 0.7311], ["O", 0.655, 0.8963, 0.7872], ["N", 0.1231, 0.2591, 0.8496], ["O", 0.4741, 0.9839, 0.6097], ["La", 0.7679, 0.2844, 0.7141], ["La", 0.432, 0.2906, 0.6954], ["La", 0.3941, 0.7419, 0.7776], ["La", 0.0173, 0.8329, 0.9357], ["O", 0.708, 0.2951, 0.7784], ["O", 0.141, 0.3467, 0.9667], ["Hf", 0.1496, 0.1523, 0.6301], ["La", 0.1808, 0.4455, 0.7268], ["La", 0.0107, 0.9965, 0.871], ["La", 0.2542, 0.2356, 0.9371], ["O", 0.5138, 0.5012, 0.6122], ["La", 0.4433, 0.9285, 0.9431], ["La", 0.1575, 0.5246, 0.9279], ["La", 0.3546, 0.7424, 0.8658], ["O", 0.6811, 0.6814, 0.6616], ["O", 0.5376, 0.4106, 0.908], ["O", 0.9995, 0.9784, 0.607], ["O", 0.3725, 0.1491, 0.9659], ["La", 0.604, 0.1597, 0.879], ["O", 0.9852, 0.4922, 0.7222], ["N", 0.8974, 0.4034, 0.9023], ["O", 0.9456, 0.2053, 0.7913], ["O", 0.2339, 0.1973, 0.6674], ["O", 0.539, 0.9837, 0.84], ["O", 0.8797, 0.7597, 0.8943], ["La", 0.6441, 0.075, 0.6436], ["O", 0.3047, 0.134, 0.6095], ["N", 0.8371, 0.2985, 0.8425], ["O", 0.4825, 0.1861, 0.7347], ["La", 0.0234, 0.3846, 0.6442], ["O", 0.8406, 0.1865, 0.6108], ["La", 0.9573, 0.6965, 0.7069], ["La", 0.5887, 0.7045, 0.7111], ["La", 0.7813, 0.0522, 0.8274], ["O", 0.8353, 0.0813, 0.8819], ["O", 0.1765, 0.0465, 0.9053], ["La", 0.9326, 0.4257, 0.7995], ["O", 0.823, 0.61, 0.7877], ["O", 0.1746, 0.6642, 0.6659], ["O", 0.4741, 0.4717, 0.9645], ["O", 0.655, 0.3121, 0.61], ["O", 0.3406, 0.6701, 0.964], ["O", 0.0808, 0.2806, 0.9112], ["Hf", 0.8477, 0.8415, 0.6392], ["La", 0.9385, 0.5962, 0.871], ["N", 0.0129, 0.0281, 0.9594], ["La", 0.0409, 0.0495, 0.6979], ["La", 0.7176, 0.3991, 0.9352], ["O", 0.9294, 0.1886, 0.7217]]}, "definitions": "The barrier for holes is the channel's valence edge less the insulator's, and that for electrons is the insulator's conduction edge less the channel's. By our own rule, the glass's valence edge passes over one filled level for every 20 anions, which in oxides usually puts it 0.2 to 0.7 eV under the highest, and with nitrogen can put it further. Its conduction edge passes over up to as many empty levels that are spread over fewer than ten atoms.", "run_times": ["r²SCAN and HSE06 on the channel's crystal (8 atoms): 8 s on 16 vCPUs (Intel Xeon).", "melt, quench and vibrations of the glass with PET-MAD, 6 runs (94 atoms): 772 to 1,903 s each on 4 vCPUs (AMD EPYC, Intel Xeon).", "r²SCAN relaxation of the glass in the DFT code, 6 runs (94 atoms): 177 to 720 s each on 16 vCPUs (AMD EPYC, Intel Xeon).", "levels of the glass in the DFT code, once with HSE06 and twice with dielectric-dependent PBE0, 6 runs (94 atoms): 353 to 561 s each on 16 vCPUs (AMD EPYC, Intel Xeon).", "melt and quench of the insulator on the channel with PET-MAD, 10 runs (268 atoms): 958 to 1,598 s each on 16 vCPUs (AMD EPYC, Intel Xeon).", "r²SCAN relaxation of the stack in the DFT code, 10 runs (364 atoms): 292 to 1,184 s each on 16 vCPUs (AMD EPYC, Intel Xeon)."]}